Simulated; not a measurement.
{"formula": "MgRuSn4", "space_group": "I4/mcm", "property": "Mössbauer parameters", "of": {"nucleus": "119Sn"}, "method": {"name": "r²SCAN", "program": "dft", "known_error": "In our tests its isomer shifts missed 27 measured ones by 0.12 mm/s on average, and its splittings were typically a quarter off, and too large for tin(II)."}, "notes": ["The parameters are for atoms at rest. The splitting has the sign of eQVzz, for the excited nucleus's tabulated quadrupole moment Q of −132 mb (Stone, IAEA, INDC(NDS)-0833, 2021).", "The isomer shift is against CaSnO₃ or SnO₂, from the density at the nucleus by a straight line that is fitted to measured shifts. How well it ranks similar crystals hasn't been tested.", "Spin–orbit coupling is left out, which can move the gradients at and beside Sn. In our tests it moved some heavy elements' by next to nothing, and Bi's in Bi₂Se₃ by over half."], "values": {"sites": {"Sn": {"isomer_shift_mm_per_s": 2.11, "quadrupole_splitting_mm_per_s": 0.8, "Vzz_1e21_V_per_m2": -8.94, "asymmetry": 0.7, "Vzz_axis": "at right angles to c"}}}, "structure": {"cell": {"a": 6.779, "c": 11.3}, "sites": [["Mg", "4c", 0, 0, 0], ["Ru", "4a", 0, 0, 0.25], ["Sn", "16l", 0.1546, 0.6546, 0.1398]], "relaxed_in": "r²SCAN", "starting_structure": "a measured one from the Crystallography Open Database"}, "ground_state": {"method": "r²SCAN", "program": "dft", "energy_above_hull_meV_per_atom": 0, "magnetic_order": "none"}, "notes_on_the_results": {"notes": ["At Sn, a coarser mesh of k-points changes the quadrupole splitting by 0.04 mm/s.", "By Löwdin's projections, Sn's valence shell holds 1.50 s and 2.73 p electrons, of which the p orbital along the axis of Vzz holds 1.01 electrons, and the two across it 0.86 each on average. These counts move charge from anions to cations, so they compare only between sites with like neighbours, and to about 0.03 electron. So small an imbalance says little about the gradient. In a few test crystals an s electron was worth about +3.6 mm/s of shift, and a p electron −0.4."]}, "run_times": {"this_property": ["r²SCAN single point with electric field gradients (12 atoms, 800 k-points): 7 s on 16 vCPUs (AMD EPYC).", "r²SCAN single point with electric field gradients (12 atoms, 432 k-points): 12 s on 4 vCPUs (AMD EPYC).", "r²SCAN single point (12 atoms, 432 k-points): 17 s on 4 vCPUs (AMD EPYC).", "Together these used 3.8 vCPU-minutes."]}}